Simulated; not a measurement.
{"formula": "Y3Sc7", "space_group": "C2/m", "property": "magnetic ground state among collinear orders", "method": {"name": "r²SCAN", "program": "dft", "known_error": "On metals with no moment on V to Ni or in an f shell in our tests, it told rightly whether a magnet has a net moment or is an antiferromagnet in 4 of 7, gave moments to 7 of 18 that have no magnetic order, and made weak magnets' moments several times too large. Its competing phases and elements may have used any of our builds. Put on one zero, their energies agreed within 0.13 meV per atom in nine of ten, but about one magnetic run in fifty ended in another state."}, "notes": ["The moments are spins alone, and a site's is that within a sphere whose radius is about 0.4 of its atom's shortest bond.", "A label such as Sc1 counts that element's sites, in the structure's order.", "r²SCAN can give a metal moments that are too large, or that the real one lacks, and can choose the wrong order."], "caution": "Some of these results are doubtful; see the notes after them.", "structure": {"cell": {"a": 17.399, "b": 4.94, "c": 6.723, "beta": 105.54}, "sites": [["Y", "2a", 0, 0, 0], ["Y", "4i", 0.1979, 0, 0.6016], ["Sc", "2c", 0, 0, 0.5], ["Sc", "4i", 0.1992, 0, 0.0979], ["Sc", "4i", 0.3993, 0, 0.1995], ["Sc", "4i", 0.4015, 0, 0.7026]], "relaxed_in": "r²SCAN", "starting_structure": "a calculated one from the Alexandria database"}, "values": {"magnetic_order": "antiferromagnetic", "kind_of_order_is_decided_in_this_method": true, "net_moment_μB_per_formula_unit": 0.0, "site_moments_μB": {"Sc1": [0.69, -0.69], "Sc2": [0.7, -0.7], "Sc4": [0.71, -0.71]}, "list_of_orders": [{"order": "the ground state's order (spins opposed in all of the Sc4–Sc4 pairs at 4.52 Å)", "energy_meV_per_magnetic_atom": -51}, {"order": "parallel spins (0.4 μB on Y and 0.2 to 0.6 μB on Sc)", "energy_meV_per_magnetic_atom": 0}]}, "ground_state": {"method": "r²SCAN", "program": "dft", "energy_above_hull_meV_per_atom": 85}, "notes_on_the_results": {"notes": ["By their coarse meshes of k-points, the list's energies can be several meV off.", "Spins are parallel out to 3.50 Å, and opposed in all of the Sc4–Sc4 pairs at 4.52 Å and in all of the Sc1–Sc2 pairs at 4.55 Å.", "This is the lowest state found from 52 collinear starts. The list's distances and energies, per magnetic atom, are from rougher runs with fewer k-points, on one structure close to the final one. With the two compared states relaxed and with the full k-points, this state lies 37 meV per magnetic atom below parallel spins. The atoms that count as magnetic here are 5/7 of the Sc."]}}